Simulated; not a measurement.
{"formula": "LiCd2InSe4", "space_group": "Cm", "property": "band gap", "method": {"name": "HSE06, without phonons or spin–orbit coupling, but for the values that name the coupling", "program": "dft", "known_error": "In our tests on 150 semiconductors to which it gave 1 to 4 eV, HSE06 missed the measured gap by 0.3 eV on average, and was up to about 1 eV too narrow in ionic ones."}, "notes": ["In our tests on 16 gaps under 4 eV, HSE06 with the coupling was 0.2 eV narrower than measured on average, and it can be 1 eV narrower in an ionic crystal."], "values": {"band_gap_eV": 1.7, "gap_type": "direct", "valence_top_at": "Γ", "conduction_bottom_at": "Γ", "least_direct_gap_eV": 1.7, "band_gap_with_spin_orbit_eV": 1.61}, "structure": {"cell": {"a": 15.678, "b": 4.241, "c": 7.392, "beta": 117.95}, "sites": [["Li", "2a", 0, 0, 0], ["Cd", "2a", 0.2463, 0, 0.8887], ["Cd", "2a", 0.7476, 0, 0.4203], ["In", "2a", 0.4993, 0, 0.4689], ["Se", "2a", 0.0534, 0, 0.7123], ["Se", "2a", 0.3109, 0, 0.2962], ["Se", "2a", 0.5594, 0, 0.2035], ["Se", "2a", 0.8195, 0, 0.8141]], "relaxed_in": "r²SCAN+rVV10", "starting_structure": "a calculated one, made by putting other elements into a structure from the Materials Project or the Crystallography Open Database and relaxing it with the learned potential PET-OMat"}, "ground_state": {"method": "r²SCAN+rVV10", "program": "dft", "energy_above_hull_meV_per_atom": 17, "band_gap_eV": 1.21, "magnetic_order": "none"}, "notes_on_the_results": {"notes": ["The gap with spin–orbit coupling is HSE06's, less the 0.09 eV that the coupling takes from the gap in r²SCAN on this structure."]}, "run_times": {"this_property": ["HSE06 single point with band energies (8 atoms, 80 k-points, bands at 2 k-points): 19 s on 16 vCPUs (AMD EPYC).", "r²SCAN single point, 2 runs (8 atoms): 12 s (48 k-points) and 27 s (200 k-points) on 4 vCPUs (Intel Xeon).", "r²SCAN single point with band energies, 2 runs (8 atoms, 48 k-points): 14 s (bands at 5 k-points) and 31 s (bands at 91 k-points) on 4 vCPUs (Intel Xeon).", "r²SCAN+SOC single point with band energies (8 atoms, 48 k-points, with a search for the band edges over many further k-points): 46 s on 16 vCPUs (AMD EPYC).", "Together these used 23 vCPU-minutes.", "Of these, the runs added for a study of the band edges with spin–orbit coupling (methods run: r²SCAN, r²SCAN+SOC) used 18 vCPU-minutes.", "A calculation may also rest on runs that weren't added for it."]}}